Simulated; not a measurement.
{"series": "Wet etching of Si(OSiH₃)₂(OH)–OH, with 3 further water molecules", "what_changes": "the etchant", "about": "These values are gathered from the members' own records, and the series may have further members that aren't given here. A pair of members is compared in the methods that have both. The methods disagree on it if two put it in opposite orders, each by more than any stated margin, and it's otherwise too close to tell if one is within that margin. Signs are counted likewise. A percentage is null where the mean size is within the margin. Agreement between methods doesn't show that they're right.", "quantities": [{"quantity": "the free-energy barrier at 25 °C, in kJ/mol, as the largest rise from the separate reactants, their complex or an intermediate", "methods_and_checks": ["Each cluster is a free molecule, whose name gives the bond that breaks after a dash, or as atoms 1 and 2 of its SMILES, and one step's rate isn't a film's etch rate. The functionals' values are def2-TZVPD single points by PySCF 2.15.1, in SMD water unless another continuum is named, on B3LYP-D4's structures, which a learned potential proposed, and with B3LYP-D4's vibrations. Any CCSD(T) is Psi4 1.11's DLPNO, with MP2's correction to the basis limit and ωB97M-V's solvation. The separate reactants are the cluster alone, and the etchant with its waters, each at 1 mol/L but for water, which is pure. Every method's barrier is along the path whose top is the lowest found by ωB97M-V, though it may start from a minimum beside that path, and every method's highest free energy is on that same path, which needn't be the lowest by the other methods. These calculations missed their check against measurements. ωB97M-V's barriers are 13 kJ/mol (17%) off on average for molecules in water, and order 49 of 53 clearly different pairs rightly, but its differences are about as far off as the measured ones are large. Against films' etch rates it's 27 kJ/mol (30%) off for Si, Ge and their compounds, and 44 (54%) too low for metals' oxides. It orders only 24 of 35 clear pairs of films rightly, and wrongly makes nitride faster than silica in dilute HF, and Ge slower than Si in H₂O₂.", {"for": ["OH⁻", "H₃O⁺ (hydrolysis)", "water, helped by H₃PO₄"], "about": "Water's own path also runs in such a bath, so a barrier above water's doesn't mean that this etchant slows the step."}, {"for": ["H₃O⁺ (hydrolysis)"], "about": "H₃O⁺ has to stay beside the bond, and one of its own few waters attacks, so its barrier is probably higher than in a bath. "}, {"for": ["two HF", "HF with H₃O⁺", "F⁻ with NH₄⁺", "HF₂⁻ with NH₄⁺", "HF with HCl", "HF with H₃PO₄", "H₃PO₄ with H₃O⁺"], "about": "The etchant's parts start together, and the cost of bringing them together from a dilute bath is left out."}], "members": [{"member": "water", "note": "Associative.", "ωB97M-V": 89.9, "PBE0-D3(BJ)": 85.6, "r²SCAN-D4": 77.5, "LC-ωPBE-D3(BJ)": 89.4, "ωB97M-V in C-PCM": 96.6}, {"member": "OH⁻", "note": "Associative.", "ωB97M-V": 56.0, "PBE0-D3(BJ)": 64.4, "r²SCAN-D4": 58.4, "LC-ωPBE-D3(BJ)": 59.3, "ωB97M-V in C-PCM": 53.4}, {"member": "H₃O⁺ (hydrolysis)", "note": "Associative.", "PBE0-D3(BJ)": 74.3, "r²SCAN-D4": 73.1, "LC-ωPBE-D3(BJ)": 72.5, "ωB97M-V in C-PCM": 71.1}, {"member": "HF", "note": "Associative.", "ωB97M-V": 55.4, "PBE0-D3(BJ)": 57.4, "r²SCAN-D4": 48.5, "LC-ωPBE-D3(BJ)": 57.1, "CCSD(T)": 68.2, "ωB97M-V in C-PCM": 64.3}, {"member": "F⁻", "note": "Associative.", "ωB97M-V": 87.6, "PBE0-D3(BJ)": 88.0, "r²SCAN-D4": 76.3, "LC-ωPBE-D3(BJ)": 97.8, "CCSD(T)": 95.1, "ωB97M-V in C-PCM": 76.9}, {"member": "HF₂⁻", "note": "Associative.", "ωB97M-V": 59.0, "PBE0-D3(BJ)": 62.6, "LC-ωPBE-D3(BJ)": 68.1, "CCSD(T)": 69.2, "ωB97M-V in C-PCM": 57.2}, {"member": "two HF", "note": "Associative. Its zero leaves out the coming together of HF and HF from a dilute bath, whose free energy is +4 kJ/mol by ωB97M-V at 1 mol/L, from three waters round each.", "ωB97M-V": 60.4, "PBE0-D3(BJ)": 65.2, "r²SCAN-D4": 54.9, "LC-ωPBE-D3(BJ)": 66.1, "ωB97M-V in C-PCM": 69.9}, {"member": "H₂F₃⁻", "note": "Associative.", "ωB97M-V": 46.3, "PBE0-D3(BJ)": 56.5, "r²SCAN-D4": 46.0, "LC-ωPBE-D3(BJ)": 57.4, "ωB97M-V in C-PCM": 49.1}, {"member": "HF with H₃O⁺", "note": "Associative. Its zero leaves out the coming together of HF and H₃O⁺ from a dilute bath, whose free energy is +21 kJ/mol by ωB97M-V at 1 mol/L, from three waters round each.", "ωB97M-V": 66.5, "PBE0-D3(BJ)": 73.2, "r²SCAN-D4": 64.9, "LC-ωPBE-D3(BJ)": 76.3, "CCSD(T)": 73.8, "ωB97M-V in C-PCM": 78.1}, {"member": "F⁻ with NH₄⁺", "note": "Associative. Its zero leaves out the coming together of F⁻ and NH₄⁺ from a dilute bath, whose free energy is −6 kJ/mol by ωB97M-V at 1 mol/L, from three waters round each.", "ωB97M-V": 73.0, "PBE0-D3(BJ)": 72.7, "r²SCAN-D4": 65.2, "LC-ωPBE-D3(BJ)": 81.1, "ωB97M-V in C-PCM": 63.5}, {"member": "HF₂⁻ with NH₄⁺", "note": "Associative. Its zero leaves out the coming together of HF₂⁻ and NH₄⁺ from a dilute bath, whose free energy is +11 kJ/mol by ωB97M-V at 1 mol/L, from three waters round each.", "ωB97M-V": 58.2, "PBE0-D3(BJ)": 57.4, "r²SCAN-D4": 46.9, "LC-ωPBE-D3(BJ)": 58.6, "ωB97M-V in C-PCM": 64.3}, {"member": "HF with HCl", "note": "Associative. Its zero leaves out the coming together of Cl⁻, H₃O⁺ and HF from a dilute bath, whose free energy is +45 kJ/mol by ωB97M-V at 1 mol/L, from three waters round each.", "ωB97M-V": 57.4, "PBE0-D3(BJ)": 63.9, "r²SCAN-D4": 56.1, "LC-ωPBE-D3(BJ)": 63.1, "ωB97M-V in C-PCM": 61.1}, {"member": "HF with H₃PO₄", "note": "Associative. Its zero leaves out the coming together of HF and H₃PO₄ from a dilute bath, whose free energy is +3 kJ/mol by ωB97M-V at 1 mol/L, from three waters round each.", "ωB97M-V": 59.5, "PBE0-D3(BJ)": 60.0, "r²SCAN-D4": 49.5, "LC-ωPBE-D3(BJ)": 63.2, "ωB97M-V in C-PCM": 66.9}, {"member": "H₃PO₄", "note": "Associative.", "ωB97M-V": 61.2, "PBE0-D3(BJ)": 61.6, "r²SCAN-D4": 60.7, "LC-ωPBE-D3(BJ)": 61.7, "ωB97M-V in C-PCM": 59.9}, {"member": "H₂PO₄⁻", "note": "Associative.", "ωB97M-V": 47.0, "PBE0-D3(BJ)": 46.1, "r²SCAN-D4": 42.6, "LC-ωPBE-D3(BJ)": 44.1, "ωB97M-V in C-PCM": 43.1}, {"member": "H₃PO₄ with H₃O⁺", "note": "Associative. Its zero leaves out the coming together of H₃PO₄ and H₃O⁺ from a dilute bath, whose free energy is +10 kJ/mol by ωB97M-V at 1 mol/L, from three waters round each.", "ωB97M-V": 74.4, "LC-ωPBE-D3(BJ)": 77.6, "ωB97M-V in C-PCM": 77.0}, {"member": "water, helped by H₃PO₄", "note": "Associative.", "ωB97M-V": 80.6, "PBE0-D3(BJ)": 77.3, "r²SCAN-D4": 71.2, "LC-ωPBE-D3(BJ)": 74.8, "ωB97M-V in C-PCM": 81.3}, {"member": "HO₂⁻, keeping its O–O bond", "note": "Associative.", "ωB97M-V": 66.7, "PBE0-D3(BJ)": 75.5, "r²SCAN-D4": 68.0, "LC-ωPBE-D3(BJ)": 69.6, "ωB97M-V in C-PCM": 69.2}]}, {"quantity": "the path's highest free energy above the separate reactants at 25 °C, in kJ/mol", "methods_and_checks": ["Each cluster is a free molecule, whose name gives the bond that breaks after a dash, or as atoms 1 and 2 of its SMILES, and one step's rate isn't a film's etch rate. The functionals' values are def2-TZVPD single points by PySCF 2.15.1, in SMD water unless another continuum is named, on B3LYP-D4's structures, which a learned potential proposed, and with B3LYP-D4's vibrations. Any CCSD(T) is Psi4 1.11's DLPNO, with MP2's correction to the basis limit and ωB97M-V's solvation. The separate reactants are the cluster alone, and the etchant with its waters, each at 1 mol/L but for water, which is pure. Every method's barrier is along the path whose top is the lowest found by ωB97M-V, though it may start from a minimum beside that path, and every method's highest free energy is on that same path, which needn't be the lowest by the other methods. These calculations missed their check against measurements. ωB97M-V's barriers are 13 kJ/mol (17%) off on average for molecules in water, and order 49 of 53 clearly different pairs rightly, but its differences are about as far off as the measured ones are large. Against films' etch rates it's 27 kJ/mol (30%) off for Si, Ge and their compounds, and 44 (54%) too low for metals' oxides. It orders only 24 of 35 clear pairs of films rightly, and wrongly makes nitride faster than silica in dilute HF, and Ge slower than Si in H₂O₂.", {"for": ["OH⁻", "H₃O⁺ (hydrolysis)", "water, helped by H₃PO₄"], "about": "Water's own path also runs in such a bath, so a barrier above water's doesn't mean that this etchant slows the step."}, {"for": ["H₃O⁺ (hydrolysis)"], "about": "H₃O⁺ has to stay beside the bond, and one of its own few waters attacks, so its barrier is probably higher than in a bath. "}, {"for": ["two HF", "HF with H₃O⁺", "F⁻ with NH₄⁺", "HF₂⁻ with NH₄⁺", "HF with HCl", "HF with H₃PO₄", "H₃PO₄ with H₃O⁺"], "about": "The etchant's parts start together, and the cost of bringing them together from a dilute bath is left out."}], "members": [{"member": "water", "ωB97M-V": 89.9, "PBE0-D3(BJ)": 85.6, "r²SCAN-D4": 77.5, "LC-ωPBE-D3(BJ)": 89.4, "ωB97M-V in C-PCM": 96.6}, {"member": "OH⁻", "ωB97M-V": 41.7, "PBE0-D3(BJ)": 48.0, "LC-ωPBE-D3(BJ)": 50.7, "ωB97M-V in C-PCM": 37.0}, {"member": "H₃O⁺ (hydrolysis)", "PBE0-D3(BJ)": 74.3, "r²SCAN-D4": 73.1, "LC-ωPBE-D3(BJ)": 72.5, "ωB97M-V in C-PCM": 71.1}, {"member": "HF", "ωB97M-V": 55.4, "PBE0-D3(BJ)": 57.4, "r²SCAN-D4": 48.5, "LC-ωPBE-D3(BJ)": 57.1, "CCSD(T)": 68.2, "ωB97M-V in C-PCM": 64.3}, {"member": "F⁻", "ωB97M-V": 87.6, "PBE0-D3(BJ)": 88.0, "r²SCAN-D4": 76.3, "LC-ωPBE-D3(BJ)": 97.8, "CCSD(T)": 95.1, "ωB97M-V in C-PCM": 76.9}, {"member": "HF₂⁻", "ωB97M-V": 59.0, "PBE0-D3(BJ)": 62.6, "LC-ωPBE-D3(BJ)": 68.1, "CCSD(T)": 69.2, "ωB97M-V in C-PCM": 57.2}, {"member": "two HF", "ωB97M-V": 60.4, "PBE0-D3(BJ)": 65.2, "r²SCAN-D4": 54.9, "LC-ωPBE-D3(BJ)": 66.1, "ωB97M-V in C-PCM": 69.9}, {"member": "H₂F₃⁻", "ωB97M-V": 46.3, "PBE0-D3(BJ)": 56.5, "r²SCAN-D4": 46.0, "LC-ωPBE-D3(BJ)": 57.4, "ωB97M-V in C-PCM": 49.1}, {"member": "HF with H₃O⁺", "ωB97M-V": 66.5, "PBE0-D3(BJ)": 73.2, "r²SCAN-D4": 64.9, "LC-ωPBE-D3(BJ)": 76.3, "CCSD(T)": 73.8, "ωB97M-V in C-PCM": 78.1}, {"member": "F⁻ with NH₄⁺", "ωB97M-V": 73.0, "PBE0-D3(BJ)": 72.7, "r²SCAN-D4": 65.2, "LC-ωPBE-D3(BJ)": 81.1, "ωB97M-V in C-PCM": 63.5}, {"member": "HF₂⁻ with NH₄⁺", "ωB97M-V": 58.2, "PBE0-D3(BJ)": 57.4, "r²SCAN-D4": 46.9, "LC-ωPBE-D3(BJ)": 58.6, "ωB97M-V in C-PCM": 64.3}, {"member": "HF with HCl", "ωB97M-V": 57.4, "PBE0-D3(BJ)": 63.9, "r²SCAN-D4": 56.1, "LC-ωPBE-D3(BJ)": 63.1, "ωB97M-V in C-PCM": 61.1}, {"member": "HF with H₃PO₄", "ωB97M-V": 59.5, "PBE0-D3(BJ)": 60.0, "r²SCAN-D4": 49.5, "LC-ωPBE-D3(BJ)": 63.2, "ωB97M-V in C-PCM": 66.9}, {"member": "H₃PO₄", "ωB97M-V": 61.2, "PBE0-D3(BJ)": 61.6, "r²SCAN-D4": 60.7, "LC-ωPBE-D3(BJ)": 61.7, "ωB97M-V in C-PCM": 59.9}, {"member": "H₂PO₄⁻", "ωB97M-V": 47.0, "PBE0-D3(BJ)": 46.1, "r²SCAN-D4": 42.6, "LC-ωPBE-D3(BJ)": 44.1, "ωB97M-V in C-PCM": 43.1}, {"member": "H₃PO₄ with H₃O⁺", "ωB97M-V": 74.4, "LC-ωPBE-D3(BJ)": 77.6, "ωB97M-V in C-PCM": 77.0}, {"member": "water, helped by H₃PO₄", "ωB97M-V": 80.6, "PBE0-D3(BJ)": 77.3, "r²SCAN-D4": 71.2, "LC-ωPBE-D3(BJ)": 74.8, "ωB97M-V in C-PCM": 81.3}, {"member": "HO₂⁻, keeping its O–O bond", "ωB97M-V": 62.3, "PBE0-D3(BJ)": 66.2, "r²SCAN-D4": 56.1, "LC-ωPBE-D3(BJ)": 67.6, "ωB97M-V in C-PCM": 59.9}]}, {"quantity": "the free energy of the whole reaction with the neutral reagent, between separate molecules with no explicit water at 25 °C, in kJ/mol", "methods_and_checks": ["Each cluster is a free molecule, whose name gives the bond that breaks after a dash, or as atoms 1 and 2 of its SMILES, and one step's rate isn't a film's etch rate. The functionals' values are def2-TZVPD single points by PySCF 2.15.1, in SMD water unless another continuum is named, on B3LYP-D4's structures, which a learned potential proposed, and with B3LYP-D4's vibrations. Any CCSD(T) is Psi4 1.11's DLPNO, with MP2's correction to the basis limit and ωB97M-V's solvation. The separate reactants are the cluster alone, and the etchant with its waters, each at 1 mol/L but for water, which is pure.", "Against eight measured equilibria, ωB97M-V's net reactions are 28 kJ/mol (109%) too favourable for the four in which HF replaces a borate's OH, and 6 (47%) off on average for the rest.", {"for": ["HF"], "about": "Against the NBS tables (Wagman et al., J. Phys. Chem. Ref. Data 11, Suppl. 2, 1982), ωB97M-V in SMD hydrates a lone HF 14 kJ/mol (43%) too weakly, and a water 4 kJ/mol (16%) too strongly, which by itself makes the side with HF too high."}], "members": [{"member": "HF", "ωB97M-V": -30.9, "PBE0-D3(BJ)": -29.8, "r²SCAN-D4": -32.9, "LC-ωPBE-D3(BJ)": -29.9, "CCSD(T)": -32.2, "ωB97M-V in C-PCM": -28.4}, {"member": "H₃PO₄", "ωB97M-V": 4.1, "PBE0-D3(BJ)": 3.3, "r²SCAN-D4": 6.6, "LC-ωPBE-D3(BJ)": -0.8, "CCSD(T)": 3.9, "ωB97M-V in C-PCM": 8.0}], "agreement": {"margin": 4.0, "all methods": {"on_each_member's_sign": {"agree": 1, "disagree": 0, "too_close_to_tell": 1}, "on_each_pair's_order": {"agree": 1, "disagree": 0}}, "PBE0-D3(BJ) against ωB97M-V": {"on_each_member's_sign": {"agree": 1, "disagree": 0, "too_close_to_tell": 1}, "on_each_pair's_order": {"agree": 1, "disagree": 0}, "mean_difference": 0.15, "mean_absolute_difference_as_percent_of_the_mean_size": 5.4, "mean_absolute_difference_in_changes_between_members_as_percent_of_their_mean_size": 5.4}, "r²SCAN-D4 against ωB97M-V": {"on_each_member's_sign": {"agree": 2, "disagree": 0}, "on_each_pair's_order": {"agree": 1, "disagree": 0}, "mean_difference": 0.25, "mean_absolute_difference_as_percent_of_the_mean_size": 12.9, "mean_absolute_difference_in_changes_between_members_as_percent_of_their_mean_size": 12.9}, "LC-ωPBE-D3(BJ) against ωB97M-V": {"on_each_member's_sign": {"agree": 1, "disagree": 0, "too_close_to_tell": 1}, "on_each_pair's_order": {"agree": 1, "disagree": 0}, "mean_difference": -1.95, "mean_absolute_difference_as_percent_of_the_mean_size": 16.9, "mean_absolute_difference_in_changes_between_members_as_percent_of_their_mean_size": 16.9}, "CCSD(T) against ωB97M-V": {"on_each_member's_sign": {"agree": 1, "disagree": 0, "too_close_to_tell": 1}, "on_each_pair's_order": {"agree": 1, "disagree": 0}, "mean_difference": -0.75, "mean_absolute_difference_as_percent_of_the_mean_size": 4.3, "mean_absolute_difference_in_changes_between_members_as_percent_of_their_mean_size": 3.1}, "ωB97M-V in C-PCM against ωB97M-V": {"on_each_member's_sign": {"agree": 2, "disagree": 0}, "on_each_pair's_order": {"agree": 1, "disagree": 0}, "mean_difference": 3.2, "mean_absolute_difference_as_percent_of_the_mean_size": 18.3, "mean_absolute_difference_in_changes_between_members_as_percent_of_their_mean_size": 4.0}}}]}